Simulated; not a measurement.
{"formula": "Ni7GaBi2As2", "space_group": "I4/mmm", "property": "Bader charges", "method": {"name": "r²SCAN, with Bader's analysis of the density", "program": "our DFT code", "known_error": "In our tests on over 100 crystals, our DFT code's and VASP's mean charges of an element differed by 0.01 e in the median, and by about 0.3 e at most, in perchlorates, where our DFT code's match a calculation with all the electrons."}, "notes": ["Sites are numbered by element in the order of the structure's list, and are given only where an element's atoms differ by 0.05 e or more.", "A Bader charge is not an oxidation state: in a salt it's usually smaller, and in an alloy it also counts how the atoms share the space.", "Our own script averages the atoms' charges, and gives any maximum of the density on a bond between two like atoms of a non-metal or metalloid to those atoms.", "Electrons between the atoms, as in an electride, count as an atom's unless the density has a maximum there.", "The values leave out spin–orbit coupling."], "values": {"mean_charges_e": {"Ni": -0.08, "Ga": 0.42, "Bi": 0.26, "As": -0.19}, "charges_of_unlike_sites_e": {"Ni1": -0.13, "Ni2": -0.16, "Ni3": -0.03}, "mean_basin_volumes_Å3": {"Ni": 12.5, "Ga": 11.5, "Bi": 24.3, "As": 20.6}}, "structure": {"cell": {"a": 3.668, "c": 28.094}, "sites": [["Ni", "2a", 0, 0, 0], ["Ni", "4e", 0, 0, 0.1921], ["Ni", "8g", 0, 0.5, 0.0605], ["Ga", "2b", 0, 0, 0.5], ["Bi", "4e", 0, 0, 0.2905], ["As", "4e", 0, 0, 0.1103]], "relaxed_in": "r²SCAN", "starting_structure": "a calculated one from the Alexandria database"}, "ground_state": {"method": "r²SCAN", "program": "our DFT code", "energy_above_hull_meV_per_atom": 68, "magnetic_order": "none"}, "run_times": {"this_property": ["Our DFT code, r²SCAN single point with Bader charges (12 atoms, 484 k-points): 31 s on 4 vCPUs (AMD EPYC)."]}}